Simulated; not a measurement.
{"formula": "ZrMn4Al", "space_group": "F-43m", "property": "magnetic ground state among collinear orders", "method": {"name": "r²SCAN", "program": "dft", "known_error": "On metals of V to Ni other than oxides and halides in our tests, it told rightly whether a magnet has a net moment or is an antiferromagnet in 82 of 96, made strong magnets' net moments 14% too large on average, and gave moments to 13 of 22 that have no magnetic order. Its competing phases and elements may have used any of our builds. Put on one zero, their energies agreed within 0.13 meV per atom in nine of ten, but about one magnetic run in fifty ended in another state."}, "notes": ["The moments are spins alone, and a site's is that within a sphere whose radius is about 0.4 of its atom's shortest bond.", "Plain r²SCAN's moments in the antiferromagnetic metals that we tested were about right where the measured ones are large, but 1 to 2 μB too high where those are about 2 μB or less. Plain r²SCAN also gives moments, small or large, to many metals that have no magnetic order."], "caution": "Some of these results are doubtful; see the notes after them.", "structure": {"cell": {"a": 7.09}, "sites": [["Zr", "4a", 0, 0, 0], ["Mn", "16e", 0.6235, 0.6235, 0.6235], ["Al", "4c", 0.25, 0.25, 0.25]], "relaxed_in": "r²SCAN", "starting_structure": "a calculated one from the Alexandria database"}, "values": {"magnetic_order": "antiferromagnetic", "kind_of_order_is_decided_in_this_method": true, "net_moment_μB_per_formula_unit": 0.0, "site_moments_μB": {"Mn": [2.87, -2.87], "Al": [0.04, -0.04]}, "list_of_orders": [{"order": "the ground state's order (spins opposed in 2/3 of the Mn–Mn pairs at 2.48 Å, none at 2.54 Å and 2/3 at 4.34 Å)", "energy_meV_per_magnetic_atom": -268}, {"order": "spins opposed in 2/3 of the Mn–Mn pairs at 2.48 Å, 2/3 at 2.54 Å and 2/3 at 4.34 Å", "energy_meV_per_magnetic_atom": -201}, {"order": "spins opposed in 2/3 of the Mn–Mn pairs at 2.48 Å, 2/3 at 2.54 Å and 1/3 at 4.34 Å", "energy_meV_per_magnetic_atom": -199}, {"order": "spins opposed in none of the Mn–Mn pairs at 2.48 Å, 2/3 at 2.54 Å and 2/3 at 4.34 Å", "energy_meV_per_magnetic_atom": -159}, {"order": "parallel spins on Mn with Zr opposed", "energy_meV_per_magnetic_atom": 0}]}, "ground_state": {"method": "r²SCAN", "program": "dft", "energy_above_hull_meV_per_atom": 82}, "notes_on_the_results": {"notes": ["By their coarse meshes of k-points, the list's energies can be several meV off.", "Spins are opposed in 2/3 of the Mn–Mn pairs at 2.48 Å and in none at 2.54 Å. The spins form (100) layers 1.8 Å apart, two up and two down.", "This is the lowest state found from 21 collinear starts. The list's distances and energies, per Mn, are from rougher runs with fewer k-points, on one structure close to the final one. With the two compared states relaxed and with the full k-points, this state lies 167 meV per Mn below the state whose large Mn spins are parallel. The list leaves out further states, from −75 up.", "In its magnetic order, a distortion strains the crystal by up to 1.3% and shifts atoms by up to 0.04 Å, which is averaged out in the structure that is given."]}}